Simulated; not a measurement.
{"formula": "Sc2NiCu6", "space_group": "C2/m", "property": "Bader charges", "method": {"name": "r²SCAN, with Bader's analysis of the density", "program": "our DFT code", "known_error": "In our tests on over 100 crystals, our DFT code's and VASP's mean charges of an element differed by 0.01 e in the median, and by about 0.3 e at most, in perchlorates, where our DFT code's match a calculation with all the electrons."}, "notes": ["Sites are numbered by element in the order of the structure's list, and are given only where an element's atoms differ by 0.05 e or more.", "A Bader charge is not an oxidation state: in a salt it's usually smaller, and in an alloy it also counts how the atoms share the space.", "Our own script averages the atoms' charges, and gives any maximum of the density on a bond between two like atoms of a non-metal or metalloid to those atoms.", "Electrons between the atoms, as in an electride, count as an atom's unless the density has a maximum there."], "structure": {"cell": {"a": 11.708, "b": 3.636, "c": 6.027, "beta": 110.13}, "sites": [["Sc", "4i", 0.4408, 0, 0.6856], ["Ni", "2a", 0, 0, 0], ["Cu", "4i", 0.1163, 0, 0.6803], ["Cu", "4i", 0.2286, 0, 0.3207], ["Cu", "4i", 0.3276, 0, 0.0033]], "relaxed_in": "r²SCAN", "starting_structure": "a calculated one from the Alexandria database"}, "values": {"mean_charges_e": {"Sc": 1.51, "Ni": -0.68, "Cu": -0.39}, "charges_of_unlike_sites_e": {"Cu1": -0.55, "Cu2": -0.38, "Cu3": -0.23}, "mean_basin_volumes_Å3": {"Sc": 10.2, "Ni": 14.9, "Cu": 14.2}}, "ground_state": {"method": "r²SCAN", "program": "our DFT code", "energy_above_hull_meV_per_atom": 101, "magnetic_order": "none"}, "run_times": {"this_property": ["Our DFT code, r²SCAN single point with Bader charges (9 atoms, 784 k-points): 44 s on 16 vCPUs (Intel Xeon)."]}}